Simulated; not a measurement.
{"reaction": "Rh(MeCp)(cod) + NH3 → Rh(NH2)(cod) + MeCpH", "what": "Exchange of MeCp in (1,5-cyclooctadiene)(methylcyclopentadienyl)rhodium with NH3, in the gas", "ligands": {"MeCp": "methylcyclopentadienyl", "cod": "1,5-cyclooctadiene", "NH2": "amido"}, "about": "Each species is calculated as one uncharged molecule in vacuum, in its lowest form found, whatever its form in a real solid, liquid or vapour. Molecules are chosen to fill series, and some have never been made.", "series": ["Exchange of MeCp in M(MeCp)(cod) with NH3, in the gas", "Exchange of X in Rh(cod)X with NH3, in the gas"], "method": {"program": "The DFT code, in Gaussian basis sets, with all electrons and scalar relativity (X2C).", "structures": "Shapes, conformers and spins were searched with the learned potential OrbMol-v2. The lowest few of each spin were then relaxed in PBE0-D3(BJ), which also gave the harmonic vibrations. That used x2c-TZVPPall on C and H, and the energies' basis on other atoms.", "energies": "Single points on those structures, each with a search for lower electronic states, in x2c-TZVPPall (quadruple zeta from K on) with added diffuse functions, and with no counterpoise correction. Open shells are unrestricted, and so is a singlet where that lowers it. Each species has the spin that is lowest in ωB97M-V, which is the main method. ωB97M(2) is a double hybrid. Its second-order term can fail badly for a partly filled d shell, above all in the first row.", "CCSD(T)": "On restricted Hartree–Fock orbitals, in x2c-TZVPPall, plus MP2's change on going to x2c-QZVPPall with added diffuse functions. Hf to Hg instead have cc-pwCVTZ-PP and cc-pwCVQZ-PP, with core potentials. The valence is correlated, with any shells just under it, and the rest is frozen. It isn't extrapolated to a complete basis.", "thermal_terms": "An ideal gas at 1 bar, of rigid rotors with PBE0-D3(BJ)'s unscaled harmonic vibrations. The entropy of modes under about 100 cm⁻¹ is damped by Grimme's formula. Only one conformer counts, so entropies and free energies of floppy molecules are rough. All the methods share these terms, and the spin–orbit shift.", "charges_and_bond_orders": "Intrinsic charges and spin populations come from the DFT code's own form of intrinsic atomic orbitals, and bond orders are Wiberg–Mayer indices in similar orbitals.", "spin_orbit_coupling": "Its shift is that of self-consistent two-component PBE0, in a triple-zeta basis with spin–orbit core potentials on heavy atoms. A light degenerate radical has its first-order lowering instead, and a free F, Cl or Br atom has its hydride's shift plus that lowering (an atom's from the DFT code's built-in PBE atom)."}, "check_against_measurements": "This reaction counts as unchecked, as the check had too few cases like it. On 30 measured exchange enthalpies (nearly all the mean, per ligand, of replacing all of a centre's halides, methyls or hydrides with HF or water), ωB97M-V is off by a mean of 5 kJ/mol (11%), and passes the marks that were set beforehand.", "check_of_the_search": "Of 139 random reactions that were searched again, with 2.5 times the effort and other random starts, 0 of 263 species and 2 of 32 saddles came out over 4 kJ/mol lower. The largest fall in a barrier was 41 kJ/mol (13%). The reaction enthalpies moved by a mean of 0.1 kJ/mol (0.04%). That leaves out 1 whose repeat hadn't ended.", "products_less_reactants": {"enthalpy_at_298_K_kJ_per_mol": {"ωB97M-V": 213.5, "PBE0-D3(BJ)": 206.8, "r²SCAN-D4": 199.6, "ωB97M(2)": 239.3, "CCSD(T)": 222.7}, "agreement": "The 5 values agree on its sign. They span 40 kJ/mol, or 19% of ωB97M-V's.", "its_parts_kJ_per_mol": {"ωB97M-V electronic energy": 218.7, "spin–orbit shift": -0.2, "PBE0-D3(BJ) zero-point energy": -2.6, "heating to 298 K": -2.3}, "PBE0-D3(BJ)_entropy_at_298_K_J_per_mol_K": 49, "ωB97M-V_Gibbs_energy_at_1_bar_kJ_per_mol": {"298 K": 199, "500 K": 188, "700 K": 176}, "D3(BJ)_dispersion's_part_of_PBE0's_value_kJ_per_mol": 17.0}, "barrier": {"path": "One step, in the reactant's spin, in which one molecule of the co-reactant binds to the centre, and passes a hydrogen to the leaving ligand's donor atom. No other mechanism was searched, and one may be faster. Any complex of the two reactants isn't calculated here. Where a Lewis acid meets a base such as NH3 or H2O, the barrier from their complex can be higher by 100 kJ/mol or more.", "search": "It's the lowest found in 24 tries with the learned potential OrbMol-v2, refined in PBE0-D3(BJ). Only the potential's own saddle, which lies close by, was followed downhill to both sides.", "check_against_measurements": "This kind of step is unchecked, as the check had no such case. A check on 9 measured activation energies (of β-hydride elimination from alkyls of B, Al and Ga, and of the decay of SiH4, Si2H6 and GeH4) missed its marks, as only 5 gave a saddle in PBE0. With ωB97M-V added for such saddles, 9 of the same cases give one, and ωB97M-V is off by a mean of 10 kJ/mol (6.3%), and most on Si2H6, whose saddle lies under its products. Its changes between like molecules are 83% off, and too few are clear for a verdict.", "notes": ["In enthalpy the saddle lies below the separate products, so parting those takes more than this barrier."], "from_the_separate_reactants_to_the_saddle_without_tunnelling": {"enthalpy_at_298_K_kJ_per_mol": {"ωB97M-V": 153.7, "PBE0-D3(BJ)": 139.7, "r²SCAN-D4": 122.8, "ωB97M(2)": 162.3, "CCSD(T)": 155.1}, "agreement": "The 5 values agree on its sign. They span 39 kJ/mol, or 26% of ωB97M-V's.", "its_parts_kJ_per_mol": {"ωB97M-V electronic energy": 159.2, "spin–orbit shift": -0.1, "PBE0-D3(BJ) zero-point energy": -1.2, "heating to 298 K": -4.3}, "PBE0-D3(BJ)_entropy_at_298_K_J_per_mol_K": -157, "ωB97M-V_Gibbs_energy_at_1_bar_kJ_per_mol": {"298 K": 200, "500 K": 233, "700 K": 265}, "D3(BJ)_dispersion's_part_of_PBE0's_value_kJ_per_mol": -14.1}, "saddle_in_PBE0-D3(BJ)": {"imaginary_wavenumber_cm⁻¹": 374, "breaking": [{"bond": "N–H", "length_Å": 1.634, "order": 0.22}, {"bond": "Rh–C", "length_Å": 3.285, "order": 0.0}], "forming": [{"bond": "C–H", "length_Å": 1.189, "order": 0.64}, {"bond": "Rh–N", "length_Å": 2.038, "order": 0.56}], "moving_hydrogen's_intrinsic_charge_e": 0.24, "centre's_intrinsic_charge_e": 0.62, "atoms_Å": "Rh 0.000 0.000 0.000; C 0.529 1.428 -2.911; C 1.285 1.644 -1.672; C 1.461 2.967 -1.016; C 1.876 0.445 -1.318; C 1.609 -0.529 -2.367; C 0.879 0.067 -3.338; H 0.476 2.239 -3.634; H 1.922 2.872 -0.033; H 0.507 3.487 -0.895; H 2.097 3.617 -1.627; H 2.656 0.343 -0.577; H 1.933 -1.560 -2.348; H 0.481 -0.416 -4.220; C -0.764 -2.684 1.033; C 0.648 -2.540 1.603; C 1.361 -1.337 1.032; C 1.356 -0.080 1.633; C 0.649 0.281 2.911; C -0.794 -0.221 2.943; C -1.403 -0.235 1.560; C -1.401 -1.359 0.717; H -1.402 -3.265 1.713; H -0.716 -3.253 0.102; H 0.621 -2.471 2.692; H 1.223 -3.440 1.376; H 2.175 -1.562 0.351; H 2.176 0.591 1.389; H 0.645 1.371 2.986; H 1.211 -0.083 3.781; H -1.389 0.422 3.595; H -0.848 -1.221 3.378; H -2.189 0.495 1.393; H -2.195 -1.420 -0.023; N -1.451 0.828 -1.167; H -0.560 1.250 -2.469; H -2.351 0.359 -1.114; H -1.633 1.775 -0.842"}}, "rates": {"method": "Transition-state theory for this one path, with no tunnelling or recrossing, for a free precursor molecule in 100 Pa of the co-reactant. It's capped where the step or its reverse would outrun the collisions of hard spheres 5 Å across. Where the two bind by over about 90 kJ/mol, most of the precursor can be held as their complex, and reacts more slowly than this. It's the forward rate alone, in the high-pressure limit, so a small molecule at a reactor's pressure can be far slower, and a surface far faster. The rates aren't checked against measurements, and an error of 10 kJ/mol changes one 8-fold at 300 °C. The methods share their entropies, whose error can be tenfold too, and isn't in the spread.", "200 °C": {"log10_of_the_rate_per_s": {"ωB97M-V": -15.2, "PBE0-D3(BJ)": -13.7, "r²SCAN-D4": -12.7, "ωB97M(2)": -17.1, "CCSD(T)": -15.4}, "spread_across_methods_in_powers_of_ten": 4.4, "in_ωB97M-V": {"set_by": "the saddle", "ΔH_kJ_per_mol": 154, "log10_of_the_prefactor_of_exp(−ΔH/RT)_per_s": 1.8}}, "300 °C": {"log10_of_the_rate_per_s": {"ωB97M-V": -12.2, "PBE0-D3(BJ)": -10.9, "r²SCAN-D4": -9.4, "ωB97M(2)": -13.0, "CCSD(T)": -12.3}, "spread_across_methods_in_powers_of_ten": 3.6, "in_ωB97M-V": {"set_by": "the saddle", "ΔH_kJ_per_mol": 154, "log10_of_the_prefactor_of_exp(−ΔH/RT)_per_s": 1.9}}, "400 °C": {"log10_of_the_rate_per_s": {"ωB97M-V": -10.1, "PBE0-D3(BJ)": -9.0, "r²SCAN-D4": -7.7, "ωB97M(2)": -10.7, "CCSD(T)": -10.2}, "spread_across_methods_in_powers_of_ten": 3.1, "in_ωB97M-V": {"set_by": "the saddle", "ΔH_kJ_per_mol": 155, "log10_of_the_prefactor_of_exp(−ΔH/RT)_per_s": 2.0}}}, "species": [{"species": "Rh(MeCp)(cod)", "name": "(1,5-cyclooctadiene)(methylcyclopentadienyl)rhodium", "formula": "C14H19Rh", "spin": "singlet", "spins_tried": ["singlet", "triplet"], "starts_relaxed": {"by the learned potential": 54, "by DFT, until clearly higher": 6}, "in_PBE0-D3(BJ)": {"bonds_to_the_centre": [{"ligand": "MeCp", "count": 1, "binds": "by 5 of its 5 possible donor atoms", "distances_Å": {"Rh–C": [2.196, 2.256, 2.257, 2.264, 2.271]}, "sum_of_those_bonds'_orders": 1.06, "ligand's_intrinsic_charge_e": -0.38}, {"ligand": "cod", "count": 1, "binds": "by 4 of its 4 possible donor atoms", "distances_Å": {"Rh–C": [2.097, 2.097, 2.103, 2.112]}, "sum_of_those_bonds'_orders": 2.03, "ligand's_intrinsic_charge_e": -0.34}], "angles_degrees": {"MeCp–Rh–cod": [180]}, "centre's_charge_e": {"intrinsic": 0.72, "Bader": 0.48}, "dipole_moment_D": 0.42, "highest_filled_level_eV": -5.41, "orbital_gap_eV": 5.2, "zero_point_energy_kJ_per_mol": 774.8, "entropy_at_298_K_J_per_mol_K": 484, "strongest_harmonic_infrared_bands_[cm⁻¹,km/mol]": [[807, 51], [3003, 140], [3061, 106], [3095, 57], [3150, 68]], "atoms_Å": "Rh 0.000 0.000 0.000; C -0.415 1.226 -1.848; C 0.685 1.804 -1.170; C 0.776 3.200 -0.657; C 1.751 0.845 -1.174; C 1.307 -0.320 -1.821; C -0.057 -0.107 -2.192; H -1.362 1.705 -2.043; H 1.408 3.257 0.230; H -0.208 3.591 -0.399; H 1.211 3.861 -1.412; H 2.729 1.003 -0.744; H 1.877 -1.222 -1.978; H -0.683 -0.813 -2.718; C -1.836 0.710 2.275; C -2.338 -0.670 1.858; C -1.672 -1.139 0.578; C -0.515 -1.953 0.565; C 0.226 -2.409 1.796; C 0.511 -1.253 2.752; C 0.654 0.061 2.008; C -0.421 0.959 1.816; H -1.927 0.856 3.360; H -2.468 1.472 1.812; H -2.164 -1.404 2.648; H -3.420 -0.641 1.713; H -2.335 -1.232 -0.277; H -0.396 -2.611 -0.293; H 1.175 -2.838 1.466; H -0.316 -3.221 2.302; H 1.427 -1.454 3.312; H -0.280 -1.163 3.501; H 1.648 0.496 2.031; H -0.163 2.012 1.724"}}, {"species": "NH3", "name": "ammonia", "formula": "H3N", "smiles": "N", "spin": "singlet"}, {"species": "Rh(NH2)(cod)", "name": "amido(1,5-cyclooctadiene)rhodium", "formula": "C8H14NRh", "spin": "singlet", "spins_tried": ["singlet", "triplet"], "starts_relaxed": {"by the learned potential": 54, "by DFT, until clearly higher": 4}, "in_PBE0-D3(BJ)": {"bonds_to_the_centre": [{"ligand": "NH2", "count": 1, "distances_Å": {"Rh–N": 1.947}, "bond_order": 0.73, "relaxed_force_constant_N_per_m": 271, "ligand's_intrinsic_charge_e": -0.43}, {"ligand": "cod", "count": 1, "binds": "by 4 of its 4 possible donor atoms", "distances_Å": {"Rh–C": [2.034, 2.059, 2.123, 2.145]}, "sum_of_those_bonds'_orders": 2.16, "ligand's_intrinsic_charge_e": -0.2}], "angles_degrees": {"N–Rh–cod": [144]}, "centre's_charge_e": {"intrinsic": 0.63, "Bader": 0.56}, "dipole_moment_D": 1.82, "highest_filled_level_eV": -5.66, "orbital_gap_eV": 4.35, "zero_point_energy_kJ_per_mol": 546.1, "entropy_at_298_K_J_per_mol_K": 413, "strongest_harmonic_infrared_bands_[cm⁻¹,km/mol]": [[578, 49], [594, 61], [3017, 90], [3065, 73], [3102, 61]], "atoms_Å": "Rh 0.000 0.000 0.000; N -0.727 -1.490 1.021; H -0.201 -2.337 1.211; H -1.138 -1.213 1.909; C 2.021 -0.862 -1.938; C 1.608 0.500 -2.515; C 0.404 1.082 -1.808; C 0.511 1.935 -0.710; C 1.799 2.412 -0.088; C 2.751 1.256 0.222; C 1.993 -0.023 0.518; C 1.705 -1.003 -0.473; H 3.087 -1.049 -2.119; H 1.480 -1.653 -2.463; H 1.387 0.387 -3.578; H 2.439 1.206 -2.455; H -0.520 1.109 -2.379; H -0.358 2.559 -0.495; H 1.543 2.920 0.845; H 2.289 3.163 -0.719; H 3.438 1.085 -0.610; H 3.376 1.515 1.079; H 2.080 -0.389 1.538; H 1.625 -2.033 -0.133"}}, {"species": "MeCpH", "name": "1-methylcyclopentadiene", "formula": "C6H8", "smiles": "CC1=CC=CC1", "spin": "singlet"}], "run_times": ["search over shapes, conformers and spins, with the learned potential OrbMol-v2, 4 runs (4 to 34 atoms): 11 to 256 s each on 4 vCPUs (AMD EPYC).", "PBE0-D3(BJ) relaxations and vibrations, in the DFT code (34 atoms): 925 s on 16 vCPUs (AMD EPYC).", "single points in four functionals, with PBE0's charges and bond orders, in the DFT code, 2 runs (34 to 38 atoms): 353 to 517 s each on 16 vCPUs (AMD EPYC).", "PBE0-D3(BJ) relaxations and vibrations, in the DFT code, 2 runs (4 to 14 atoms): 7 to 38 s each on 4 vCPUs (AMD EPYC).", "single points in four functionals, with PBE0's charges and bond orders, in the DFT code, 2 runs (4 to 14 atoms): 15 to 54 s each on 4 vCPUs (AMD EPYC).", "PBE0-D3(BJ) relaxations and vibrations, in the DFT code (24 atoms): 799 s on 8 vCPUs (AMD EPYC).", "single points in four functionals, with PBE0's charges and bond orders, in the DFT code (24 atoms): 567 s on 8 vCPUs (AMD EPYC).", "PBE0 single points without and with spin–orbit coupling, in the DFT code, 2 runs (34 to 38 atoms): 20 to 34 s each on 16 vCPUs (AMD EPYC).", "CCSD(T) in a triple-zeta basis, and MP2 in a quadruple-zeta one, in the DFT code, 3 runs (24 to 38 atoms): 32 to 216 s each on one H200.", "PBE0 single points without and with spin–orbit coupling, in the DFT code, 2 runs (4 to 14 atoms): 3 to 6 s each on 4 vCPUs (AMD EPYC).", "CCSD(T) in a triple-zeta basis, and MP2 in a quadruple-zeta one, in the DFT code (4 atoms): 3 s on 4 vCPUs (AMD EPYC).", "PBE0 single points without and with spin–orbit coupling, in the DFT code (24 atoms): 44 s on 8 vCPUs (AMD EPYC).", "CCSD(T) in a triple-zeta basis, and MP2 in a quadruple-zeta one, in the DFT code (14 atoms): 27 s on 16 vCPUs (AMD EPYC).", "search for the saddle point, with the learned potential OrbMol-v2 (38 atoms): 1,399 s on 4 vCPUs (AMD EPYC).", "PBE0-D3(BJ) saddle search and vibrations, in the DFT code (38 atoms): 504 s on 16 vCPUs (AMD EPYC)."]}